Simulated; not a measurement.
{"formula": "Sr4ScIn5", "space_group": "P4/mmm", "property": "plasma frequency and Fermi velocity", "method": {"name": "r²SCAN", "program": "The DFT code and BoltzTraP2 26.3.1", "known_error": "In our tests on 28 metals, its plasma frequencies missed the measured ones by 13% in the median and were mostly too high, most of all in the magnets Fe and FeSn, at 1.7 and 2.6 times the measured."}, "notes": ["BoltzTraP2 interpolated the bands from 480 irreducible k-points. The sums over the Fermi surface are at 300 K, without spin–orbit coupling. The plasma frequency is Drude's, unscreened. All electrons are taken to have one mean free path λ, which isn't calculated. Correlations that make electrons heavier are left out."], "structure": {"cell": {"a": 3.887, "c": 20.376}, "sites": [["Sr", "2g", 0, 0, 0.1848], ["Sr", "2g", 0, 0, 0.3952], ["Sc", "1a", 0, 0, 0], ["In", "1d", 0.5, 0.5, 0.5], ["In", "2h", 0.5, 0.5, 0.0759], ["In", "2h", 0.5, 0.5, 0.2912]], "relaxed_in": "r²SCAN", "starting_structure": "a calculated one from the Alexandria database"}, "values": {"plasma_frequency_eV": 4.35, "rms_fermi_velocity_1e5_m_per_s": 6.69, "resistivity_times_mean_free_path_1e-16_ohm_m2": 18.6, "lowest_plasma_frequency_eV": 3.4, "highest_plasma_frequency_eV": 4.76, "resistivity_times_mean_free_path_along_best_axis_1e-16_ohm_m2": 16.1, "resistivity_times_mean_free_path_along_worst_axis_1e-16_ohm_m2": 27.1}, "ground_state": {"method": "r²SCAN", "program": "dft", "energy_above_hull_meV_per_atom": 46, "magnetic_order": "none"}, "notes_on_the_results": {"notes": ["The plasma frequency is 4.76 eV in the ab plane and 3.40 along c, with a root mean square of 4.35. On their own k-mesh, these sums have 0.50 states per eV and atom at the Fermi level.", "The resistivity times λ is 16.1 × 10⁻¹⁶ Ω m² in the ab plane and 27.1 along c, with a harmonic mean of 18.6."]}, "run_times": {"this_property": ["r²SCAN single point with band energies (10 atoms, 144 k-points, bands at 44 k-points): 23 s on 4 vCPUs (AMD EPYC).", "r²SCAN single point with band energies, 6 runs (10 atoms, 144 k-points): from 12 s (bands at 84 k-points) to 30 s (bands at 320 k-points) on 16 vCPUs (AMD EPYC), summing to 1.9 min.", "BoltzTraP2, band interpolation and Boltzmann transport, 4 runs (10 atoms, 11 bands): from 7 s (44 irreducible k-points) to 12 s (480 irreducible k-points) on 4 vCPUs (AMD EPYC), summing to 41 s.", "Together these used 35 vCPU-minutes."]}}